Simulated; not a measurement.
{"formula": "Mg8Pd2In", "space_group": "C2/m", "property": "relaxed structure and formation energy", "method": {"name": "r²SCAN", "program": "dft", "known_error": "On alloys and other crystals with few anions or none in our tests, it missed measured formation enthalpies by 0.05 eV per atom and volumes by 1.5% on average. Its competing phases and elements may have used any of our builds. Put on one zero, their energies agreed within 0.13 meV per atom in nine of ten, but about one magnetic run in fifty ended in another state."}, "notes": ["A learned potential took the relaxation's first steps, and DFT finished it. No distortion of lower symmetry was looked for, except any that an order of spins or orbitals brings, so the crystal may be unstable against one.", "The hull is built from a list of measured and predicted phases of these elements, in the same method. Most of those were relaxed by a learned potential and then loosely by DFT, which in a few left the potential's cell as it was.", "In our tests the cohesive energies of 22 transition metals missed by 0.4 eV per atom on average, and a compound carries its elements' errors in proportion.", "The states at the Fermi level are averaged over about 0.1 eV.", "A label such as Mg1 counts that element's sites, in the structure's order.", "The formation energy is relative to hcp Mg, fcc Pd (ferromagnetic in r²SCAN, unlike the real metal; the moments lower that metal by about 10 meV per Pd atom) and tetragonal In."], "structure": {"cell": {"a": 8.12, "b": 12.018, "c": 4.925, "beta": 103.81}, "sites": [["Mg", "4g", 0, 0.2497, 0], ["Mg", "4i", 0.3828, 0, 0.1929], ["Mg", "8j", 0.1934, 0.1316, 0.578], ["Pd", "4h", 0, 0.3187, 0.5], ["In", "2a", 0, 0, 0]], "relaxed_in": "r²SCAN", "before_relaxation": {"source": "a calculated one from the Alexandria database", "space_group": "C2/m", "cell": {"a": 8.101, "b": 12.138, "c": 5.032, "beta": 104.91}, "sites": [["Mg", "4g", 0, 0.2497, 0], ["Mg", "4i", 0.3881, 0, 0.2], ["Mg", "8j", 0.1955, 0.1302, 0.5835], ["Pd", "4h", 0, 0.3153, 0.5], ["In", "2a", 0, 0, 0]]}}, "values": {"formation_energy_eV_per_atom": -0.288, "energy_above_hull_meV_per_atom": 59, "cohesive_energy_eV_per_atom": 2.5, "band_gap_eV": 0.0, "states_at_fermi_level_per_eV_per_atom": 0.33, "unenhanced_sommerfeld_coefficient_mJ_per_K2_per_mol_of_atoms": 0.77, "density_g_per_cm3": 3.72, "volume_Å3_per_atom": 21.21, "magnetic_order": "none", "dimensions_of_bonding": 3, "is_polar": false, "nearest_neighbours_Å": {"Mg–Pd": 2.6, "Mg–In": 3.0}, "neighbours": {"Mg1": "2 Pd at 2.60 Å (143° apart), 1 In at 3.00 Å and 8 Mg at 3.18 to 3.36 Å", "Mg2": "2 Pd at 2.69 Å (108° apart), 8 Mg at 2.99 to 3.44 Å and 1 In at 3.03 Å", "Mg3": "2 Pd at 2.68 and 2.72 Å (109° apart), 8 Mg at 3.05 to 3.44 Å and 2 In at 3.29 and 3.31 Å", "Pd": "8 Mg at 2.60 to 2.72 Å [square antiprism]", "In": "12 Mg at 3.00 to 3.31 Å [cuboctahedron]"}, "lowest_mixture_of_other_formulas": [{"formula": "Mg26Pd7", "space_group": "Fm-3", "share_of_atoms": 0.441, "formation_energy_eV_per_atom": -0.366, "structure_is_by_analogy": true}, {"formula": "Mg6PdIn2", "space_group": "P-62m", "share_of_atoms": 0.409, "formation_energy_eV_per_atom": -0.283, "structure_is_from": "OQMD"}, {"formula": "Mg5Pd2", "space_group": "P6_3/mmc", "share_of_atoms": 0.15, "formation_energy_eV_per_atom": -0.468, "structure_is_from": "the Materials Project"}], "energy_above_that_mixture_meV_per_atom": 59}, "notes_on_the_results": {"notes": ["Another structure of this formula, one from Alexandria in space group C2/m too but with its atoms arranged differently, lies 47 meV per atom below the crystal. That structure has a formation energy of −0.335 eV per atom and 19.9 Å³ per atom, and is listed with 11 atoms in its primitive cell. On its own mesh of k-points, that structure's gap is zero in r²SCAN.", "No moments survive from a start with parallel spins."]}, "run_times": {"relaxation_and_ground_state": ["The learned potential PET-MAD, first guess at the structure, which DFT may not use (11 atoms): 13 s on 4 vCPUs (AMD EPYC).", "r²SCAN single point, 2 runs (11 atoms): 13 s (45 k-points, spin-polarised) and 19 s (160 k-points, light settings) on 4 vCPUs (Intel Xeon).", "r²SCAN single point, 2 runs (11 atoms): 11 s (160 k-points, spin-polarised, light settings) and 15 s (384 k-points) on 16 vCPUs (Intel Xeon).", "r²SCAN relaxation, 2 runs (11 atoms, 5 steps): 19 s (175 k-points) and 40 s (384 k-points) on 16 vCPUs (Intel Xeon).", "r²SCAN single point with band energies (11 atoms, 200 k-points, bands at 305 k-points): 13 s on 16 vCPUs (Intel Xeon).", "Together these used 29 vCPU-minutes."]}}